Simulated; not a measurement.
{"formula": "Pd8Sn2Sb", "space_group": "Immm", "property": "Bader charges", "method": {"name": "r²SCAN, with Bader's analysis of the density", "program": "our DFT code", "known_error": "In our tests on over 100 crystals, our DFT code's and VASP's mean charges of an element differed by 0.01 e in the median, and by about 0.3 e at most, in perchlorates, where our DFT code's match a calculation with all the electrons."}, "notes": ["A Bader charge is not an oxidation state: in a salt it's usually smaller, and in an alloy it also counts how the atoms share the space.", "Our own script averages the atoms' charges, and gives any maximum of the density on a bond between two like atoms of a non-metal or metalloid to those atoms.", "Electrons between the atoms, as in an electride, count as an atom's unless the density has a maximum there.", "The values leave out spin–orbit coupling."], "values": {"mean_charges_e": {"Pd": -0.27, "Sn": 0.81, "Sb": 0.58}, "mean_basin_volumes_Å3": {"Pd": 17.0, "Sn": 15.9, "Sb": 17.4}}, "structure": {"cell": {"a": 4.136, "b": 7.384, "c": 12.146}, "sites": [["Pd", "4g", 0, 0.2921, 0], ["Pd", "4i", 0, 0, 0.1527], ["Pd", "8l", 0, 0.2355, 0.3382], ["Sn", "4j", 0.5, 0, 0.3212], ["Sb", "2b", 0, 0.5, 0.5]], "relaxed_in": "r²SCAN", "starting_structure": "a calculated one from the Alexandria database"}, "ground_state": {"method": "r²SCAN", "program": "our DFT code", "energy_above_hull_meV_per_atom": 39, "magnetic_order": "none"}, "run_times": {"this_property": ["Our DFT code, r²SCAN single point with Bader charges (11 atoms, 480 k-points): 60 s on 4 vCPUs (Intel Xeon)."]}}